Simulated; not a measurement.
{"material": "amorphous SiO₂/largely crystalline HfO₂ with an oxide layer of 50% Dy and 50% Y", "family": "dipole layers between amorphous silica and largely crystalline hafnia", "design": {"dopant": "Dy", "codopant": "Y", "share": 50}, "added_cations_1e14_per_cm2": {"Dy": 3.63, "Y": 3.63}, "method": "Learned potentials made this structure. NEP89 quenched the two films, and PET-MAD relaxed them, and then, with every mass set to 25 u, melted the middle of the stack at 5000 K, held it at 3200 K for 4.5 ps, cooled it to 1400 K in 9 ps and then to 100 K, and relaxed it. r²SCAN in our DFT code at 500 eV (PAW, Γ point, dipole correction) then relaxed it for up to 12 steps, towards 0.12 eV/Å. Atoms tagged 0 stayed where the potentials put them, and those tagged 2 moved as one body. The undoped stacks' and crystalline oxides' values were calculated beforehand in our DFT code, with the same PAW files. A threshold shift is the vacuum step of a blank, which is the same stack with a layer of HfO₂, less this stack's. The learned potential is poor for open 4f shells, so it melted Y in place of Dy, and only the DFT relaxation tells the two apart. There Dy is trivalent, with its 4f electrons held in the core, so their levels are left out of the gap.", "check_against_measurements": "This method missed its check: for six elements, differences between mean shifts were 0.32 V off, where 0.25 was allowed and predicting no change gives 0.44. That supports a large change's direction, and not its size. The other quantities are unchecked. Measured with Dy alone, in other stacks: about −0.25 V from a 1 nm cap, of which an unknown share reached the interface (Van Elshocht et al., Journal of Vacuum Science and Technology B 27, 209, 2009). Measured with Y alone, in other stacks: −0.14 V for 0.1 nm of its oxide, and −0.22 V for 0.7 nm (Zheng et al., IEEE Transactions on Electron Devices, 2022).", "limits": "There is no silicon channel, gate metal or fixed charge, and the layer was put at the interface by hand. The potentials have no explicit long-range electrostatics. PET-MAD's energies favour large dipoles more than r²SCAN's do, so it probably exaggerates differences between layers. The slab's free faces can set its gap. The melt's height is fixed by an assumed volume for each oxide, which the added thickness mostly repeats.", "note": "This is one small glass. Its step scatters from glass to glass by 0.6 to 1.2 V, depending on the layer, so only the mean of many is a prediction. A state's shares are as our DFT code divides it among the atoms, and another division would give other shares.", "caution": "Some of these results are doubtful; see the notes after them.", "zero_of_the_shifts": "The blank only adds HfO₂ to HfO₂, which should shift nothing, yet its vacuum step lies 0.26 ± 0.05 V from that of the stack with no layer, for an unknown cause. So the zero of these shifts is unsure by about that much, and those from the blank were mostly more negative than the measured ones.", "threshold_shift_of_all_cells_V": {"mean": -0.301, "standard_error": 0.07, "cells": 128, "mean_from_the_stack_with_no_layer": -0.036}, "r2SCAN": {"vacuum_step_hafnia_less_silica_eV": -1.55, "slab_gap_eV": 3.926, "highest_filled_state_shares": {"O": 0.95, "Si": 0.02, "Hf": 0.01, "Dy": 0.01, "Y": 0.01}, "lowest_empty_state_shares": {"O": 0.39, "Si": 0.0, "Hf": 0.61, "Dy": 0.0, "Y": 0.0}, "threshold_shift_V": -0.152, "largest_force_left_eV_per_angstrom": 0.109, "dopants": {"Dy": {"effective_coordination_number": 5.52, "oxygen_bond_angstrom": 2.278, "share_of_its_oxygens_on_Si": 0.35, "share_of_its_oxygens_on_Hf": 0.65}, "Y": {"effective_coordination_number": 5.26, "oxygen_bond_angstrom": 2.246, "share_of_its_oxygens_on_Si": 0.5, "share_of_its_oxygens_on_Hf": 0.56}}, "Si_O_Si_bridges": 40, "oxygens_on_one_Si": 16, "O_O_bonds": 0}, "structure_from_the_learned_potentials": {"cell_angstrom": [10.5, 10.5, 29.0], "elements": "O O O O O Si Si Si Si O Si Si O O O O O O O O Si Si O O Si Si O O O O Si O O Si Si O O Si O O Si Si Si Si O Si O O O O O O Si Si O O O Si O O O O O Si O O O O O Si O O Hf O Hf Hf Hf Hf O O O O O O O O O O O Hf O O O O O O O O O O O O O O Hf Hf Hf O O O O O Hf Hf Hf O O O O O Hf Hf Hf Hf Hf Hf O Hf O Hf Hf O O O O O Hf Hf O O Hf O O O O Dy O Dy Y O O O O Y Y Y O Dy O O O O Dy O", "tags": "01101001111001001110010101100011110000111111101110000111000000000011100122111121112121122122212112121221121221212121121212212222112211112122211211111111111111111111", "positions_angstrom": [[1.5, 6.109, 8.462], [8.918, 3.552, 12.601], [0.528, 9.678, 11.923], [9.453, 1.032, 5.136], [0.422, 7.248, 12.926], [4.208, 8.184, 6.141], [9.647, 2.476, 5.93], [1.643, 6.105, 12.879], [10.372, 8.264, 11.592], [3.618, 9.214, 10.383], [8.726, 4.242, 9.047], [3.072, 6.487, 8.329], [7.533, 4.379, 7.832], [0.92, 4.655, 12.568], [8.498, 3.562, 5.517], [2.8, 2.696, 7.455], [1.802, 1.549, 9.496], [0.424, 2.309, 11.407], [4.986, 7.781, 12.009], [9.347, 2.106, 7.494], [7.524, 4.675, 6.245], [0.008, 3.288, 12.683], [7.769, 8.031, 7.574], [3.701, 1.717, 12.019], [6.704, 9.218, 7.604], [0.039, 6.735, 8.828], [8.794, 8.145, 11.675], [3.265, 4.152, 5.37], [8.193, 6.123, 5.861], [9.105, 8.671, 5.334], [5.264, 1.378, 12.133], [8.692, 5.884, 17.328], [9.622, 0.862, 9.548], [7.485, 3.697, 11.784], [9.963, 10.041, 5.647], [0.976, 9.902, 5.128], [5.645, 8.907, 6.419], [2.952, 1.328, 8.319], [5.672, 0.36, 10.911], [5.466, 0.583, 13.541], [10.181, 5.437, 16.783], [3.756, 7.633, 10.978], [0.251, 2.057, 9.806], [6.521, 7.38, 15.367], [9.306, 5.752, 9.26], [2.338, 2.895, 5.898], [6.882, 5.125, 12.044], [3.91, 6.675, 9.698], [7.854, 3.543, 10.199], [3.351, 7.867, 7.494], [0.69, 3.065, 5.766], [9.98, 10.101, 7.269], [4.397, 5.188, 6.008], [4.862, 10.115, 9.747], [5.89, 9.115, 9.004], [0.576, 6.588, 16.138], [5.934, 4.643, 5.806], [2.359, 10.478, 5.743], [3.961, 5.355, 7.577], [3.424, 9.337, 5.321], [2.252, 0.192, 7.375], [2.692, 1.472, 5.148], [4.458, 0.77, 8.583], [8.807, 7.499, 6.467], [10.143, 7.243, 7.331], [4.354, 6.725, 5.394], [0.301, 7.733, 10.075], [10.219, 3.476, 9.202], [6.408, 2.543, 12.167], [9.003, 0.622, 8.051], [7.481, 0.161, 7.621], [2.538, 6.861, 11.735], [3.946, 5.059, 23.444], [5.096, 3.308, 23.868], [9.804, 8.382, 20.008], [7.386, 4.547, 16.163], [7.362, 6.968, 18.535], [3.841, 9.895, 17.404], [10.346, 3.317, 23.872], [7.78, 0.451, 16.22], [6.274, 5.269, 17.938], [0.866, 3.306, 20.219], [2.654, 3.315, 23.819], [0.82, 6.838, 20.275], [5.417, 5.059, 22.055], [5.362, 1.0, 17.778], [8.839, 6.581, 19.836], [5.416, 8.56, 22.052], [10.343, 10.316, 23.867], [6.961, 10.02, 17.684], [7.901, 10.315, 23.818], [7.943, 8.564, 21.861], [5.417, 1.562, 22.05], [0.004, 10.388, 19.976], [2.651, 10.312, 23.815], [3.657, 6.598, 19.821], [3.472, 5.311, 17.688], [2.695, 1.567, 21.86], [5.402, 3.934, 15.673], [2.694, 8.566, 21.855], [0.398, 2.235, 13.859], [5.093, 10.311, 23.865], [5.091, 6.809, 23.867], [2.521, 9.66, 13.911], [9.354, 1.742, 19.768], [1.282, 10.317, 22.342], [5.561, 1.72, 19.66], [7.944, 5.063, 21.863], [10.342, 6.813, 23.868], [6.26, 3.473, 20.271], [7.899, 6.818, 23.818], [0.208, 8.392, 18.266], [6.535, 3.311, 22.343], [0.83, 10.29, 17.88], [1.285, 3.318, 22.344], [4.932, 7.006, 15.425], [8.825, 3.593, 19.442], [7.946, 1.566, 21.862], [2.547, 3.511, 15.99], [7.903, 3.315, 23.819], [4.872, 4.996, 19.392], [3.944, 8.56, 23.441], [9.194, 8.564, 23.446], [10.113, 4.94, 19.964], [6.531, 6.811, 22.343], [9.197, 5.063, 23.447], [2.65, 6.816, 23.811], [3.949, 1.561, 23.443], [6.122, 6.842, 20.183], [3.714, 5.027, 15.703], [6.532, 10.312, 22.342], [0.166, 8.566, 22.056], [4.035, 3.102, 19.203], [7.592, 1.089, 19.088], [2.504, 0.908, 17.679], [5.301, 8.679, 18.293], [9.198, 1.566, 23.447], [4.468, 8.424, 20.117], [0.167, 1.57, 22.056], [2.695, 5.061, 21.858], [1.28, 6.815, 22.339], [2.858, 9.16, 19.15], [7.339, 6.027, 14.886], [0.165, 5.065, 22.054], [7.682, 2.803, 15.31], [1.013, 8.485, 14.982], [7.177, 8.022, 16.715], [2.14, 3.133, 18.058], [9.598, 1.81, 15.728], [0.591, 5.031, 18.14], [2.416, 8.705, 16.662], [5.528, 10.303, 20.359], [8.093, 8.892, 18.965], [5.918, 1.582, 15.439], [4.584, 9.023, 13.976], [7.104, 7.157, 12.354], [2.542, 6.034, 14.214], [2.02, 7.042, 18.301], [6.741, 8.375, 14.119], [10.337, 1.636, 17.961], [9.678, 4.114, 16.006], [0.146, 10.25, 16.007], [1.826, 0.75, 12.589], [5.114, 9.949, 15.885]]}, "structure_after_r2SCAN": {"cell_angstrom": [10.5, 10.5, 29.0], "elements": "O O O O O Si Si Si Si O Si Si O O O O O O O O Si Si O O Si Si O O O O Si O O Si Si O O Si O O Si Si Si Si O Si O O O O O O Si Si O O O Si O O O O O Si O O O O O Si O O Hf O Hf Hf Hf Hf O O O O O O O O O O O Hf O O O O O O O O O O O O O O Hf Hf Hf O O O O O Hf Hf Hf O O O O O Hf Hf Hf Hf Hf Hf O Hf O Hf Hf O O O O O Hf Hf O O Hf O O O O Dy O Dy Y O O O O Y Y Y O Dy O O O O Dy O", "tags": "01101001111001001110010101100011110000111111101110000111000000000011100122111121112121122122212112121221121221212121121212212222112211112122211211111111111111111111", "positions_angstrom": [[1.5, 6.109, 8.462], [8.845, 3.653, 12.61], [0.449, 9.851, 11.829], [9.453, 1.032, 5.136], [0.333, 7.468, 12.896], [4.208, 8.184, 6.141], [9.647, 2.476, 5.93], [1.534, 6.312, 12.864], [10.299, 8.426, 11.524], [3.596, 9.267, 10.338], [8.721, 4.306, 9.037], [3.072, 6.487, 8.329], [7.533, 4.379, 7.832], [0.801, 4.862, 12.555], [8.498, 3.562, 5.517], [2.8, 2.696, 7.455], [1.762, 1.571, 9.475], [0.376, 2.499, 11.343], [4.902, 7.882, 12.029], [9.347, 2.106, 7.494], [7.524, 4.675, 6.245], [-0.052, 3.459, 12.632], [7.769, 8.031, 7.574], [3.632, 1.858, 11.816], [6.704, 9.218, 7.604], [0.048, 6.772, 8.832], [8.716, 8.31, 11.575], [3.265, 4.152, 5.37], [8.193, 6.123, 5.861], [9.105, 8.671, 5.334], [5.183, 1.539, 12.044], [8.617, 6.201, 17.293], [9.601, 0.909, 9.552], [7.435, 3.846, 11.761], [9.963, 10.041, 5.647], [0.976, 9.902, 5.128], [5.645, 8.907, 6.419], [2.952, 1.328, 8.319], [5.645, 0.416, 10.926], [5.31, 0.846, 13.506], [10.11, 5.775, 16.739], [3.703, 7.704, 10.965], [0.222, 2.124, 9.759], [6.465, 7.704, 15.321], [9.303, 5.806, 9.272], [2.338, 2.895, 5.898], [6.872, 5.292, 12.016], [3.885, 6.706, 9.713], [7.855, 3.639, 10.206], [3.351, 7.867, 7.494], [0.69, 3.065, 5.766], [9.98, 10.101, 7.269], [4.397, 5.188, 6.008], [4.868, 10.144, 9.748], [5.905, 9.137, 9.022], [0.473, 6.953, 16.096], [5.934, 4.643, 5.806], [2.359, 10.478, 5.743], [3.961, 5.355, 7.577], [3.424, 9.337, 5.321], [2.252, 0.192, 7.375], [2.692, 1.472, 5.148], [4.458, 0.77, 8.583], [8.807, 7.499, 6.467], [10.143, 7.243, 7.331], [4.354, 6.725, 5.394], [0.276, 7.815, 10.049], [10.203, 3.535, 9.124], [6.309, 2.721, 12.098], [9.003, 0.622, 8.051], [7.481, 0.161, 7.621], [2.44, 6.998, 11.693], [3.908, 5.452, 23.396], [5.058, 3.701, 23.821], [9.757, 8.77, 19.958], [7.304, 4.87, 16.134], [7.31, 7.327, 18.493], [3.779, 10.258, 17.356], [10.308, 3.71, 23.825], [7.713, 0.766, 16.15], [6.194, 5.64, 17.895], [0.816, 3.691, 20.179], [2.616, 3.708, 23.772], [0.782, 7.227, 20.23], [5.378, 5.452, 22.007], [5.311, 1.365, 17.705], [8.798, 6.966, 19.786], [5.377, 8.954, 22.005], [10.304, 10.71, 23.82], [6.906, 10.378, 17.638], [7.862, 10.708, 23.77], [7.904, 8.958, 21.813], [5.379, 1.955, 22.002], [-0.047, 10.776, 19.939], [2.613, 10.705, 23.768], [3.617, 6.981, 19.755], [3.381, 5.644, 17.642], [2.657, 1.96, 21.813], [5.335, 4.25, 15.641], [2.655, 8.959, 21.808], [0.371, 2.406, 13.795], [5.055, 10.704, 23.818], [5.053, 7.202, 23.82], [2.438, 9.894, 13.832], [9.309, 2.128, 19.713], [1.243, 10.71, 22.295], [5.521, 2.098, 19.588], [7.906, 5.456, 21.815], [10.304, 7.207, 23.821], [6.186, 3.86, 20.218], [7.861, 7.211, 23.771], [0.157, 8.776, 18.223], [6.497, 3.704, 22.295], [0.778, 10.667, 17.824], [1.246, 3.711, 22.297], [4.875, 7.326, 15.384], [8.78, 3.975, 19.436], [7.908, 1.96, 21.814], [2.475, 3.83, 15.95], [7.865, 3.708, 23.772], [4.797, 5.356, 19.334], [3.906, 8.953, 23.393], [9.156, 8.957, 23.398], [10.068, 5.333, 19.931], [6.492, 7.204, 22.296], [9.159, 5.457, 23.399], [2.612, 7.209, 23.764], [3.911, 1.954, 23.396], [6.081, 7.232, 20.141], [3.643, 5.328, 15.67], [6.494, 10.706, 22.295], [0.127, 8.959, 22.008], [3.976, 3.464, 19.132], [7.544, 1.48, 19.023], [2.45, 1.278, 17.646], [5.254, 9.065, 18.248], [9.16, 1.959, 23.4], [4.427, 8.797, 20.065], [0.129, 1.963, 22.009], [2.657, 5.454, 21.811], [1.242, 7.208, 22.292], [2.812, 9.516, 19.101], [7.276, 6.344, 14.84], [0.127, 5.458, 22.006], [7.611, 3.129, 15.307], [0.905, 8.827, 14.944], [7.116, 8.353, 16.663], [2.067, 3.488, 18.025], [9.537, 2.139, 15.667], [0.523, 5.411, 18.1], [2.329, 9.075, 16.615], [5.494, 10.691, 20.301], [8.05, 9.258, 18.907], [5.846, 1.9, 15.364], [4.5, 9.272, 13.94], [7.052, 7.332, 12.353], [2.44, 6.275, 14.194], [1.963, 7.41, 18.252], [6.68, 8.678, 14.056], [10.284, 2.011, 17.908], [9.646, 4.442, 15.964], [0.091, 10.609, 15.959], [1.757, 0.929, 12.469], [5.031, 10.272, 15.83]]}, "notes_on_the_results": {"known_limit": "Where our DFT code holds a lanthanide's 4f shell in the core, it uses pslibrary's PAW files with an added f projector. That projector was set by agreement with VASP, so a repeat in VASP isn't wholly independent. "}, "run_times": ["melt and quench of 2 cells with the learned potential PET-MAD, 64 runs (164 atoms): 2,441 to 5,552 s each on 4 vCPUs (AMD EPYC, Intel Xeon).", "r²SCAN relaxation in our DFT code, 128 runs (164 atoms): 108 to 2,228 s each on 16 vCPUs (AMD EPYC, Intel Xeon).", "HSE06 single point in our DFT code, 4 runs (164 atoms): 458 to 1,429 s each on 16 vCPUs (AMD EPYC, Intel Xeon)."]}